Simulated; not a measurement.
{"formula": "ErCuS2", "space_group": "Pnma", "property": "point defect", "of": {"defect": "interstitial Cu"}, "method": {"name": "DD-RSH-CAM supercell at one k-point, with the atoms held where r²SCAN left them after a search in PBEsol, and corrected for its size", "program": "VASP 6.6.1, with our DFT code for the band gap and the permittivities, and pydefect 0.10.1 for the correction"}, "notes": ["Charges from +3 to −1 were calculated, in a supercell of 64 atoms whose images lie 10.0 Å apart. There, at one mean-value k-point, away from Γ, VASP relaxed eleven defect structures with PBEsol, and then, with r²SCAN, the best at each charge that the defect held. A relaxation stops, often at its first step in the second functional, once it is predicted to gain under 4 meV more in the first or 8 meV in the second, and that gain is counted. One that runs out of steps may have up to 50 meV left. The size correction (after Kumagai and Oba) uses a static permittivity of 13.3 to 16.1 by axis.", "Where Cu has a partly filled d or f shell, its levels are less sure, since its structures and spins come from semilocal functionals, and a hybrid too can misplace such a shell.", "Each charge's spin was chosen at a k-point that splits degenerate levels, and in PBEsol unless another came close there, so a higher one may be the true one. Only its likeliest places were calculated, so a lower one may have been missed. Only the nearest neighbours are listed, so longer bonds may be left out.", "The remaining notes are on the crystal's structure and ground state.", "Er is calculated as trivalent, with its 4f electrons held in the core, so their moment and levels are left out. Its PAW file is pslibrary's, regenerated with an added f projector that was set by agreement with VASP.", "r²SCAN puts Cu's and Ag's filled d levels too high, so such a compound's gap is typically 0.6 to 1.1 eV too narrow, and can close."], "caution": "Some of these results are doubtful; see the notes after them.", "values": {"host_band_gap_eV": 3.06, "stable_charges": [1, 0], "transition_levels": [{"charges": "+1/0", "above_valence_band_eV": null, "below_conduction_band_eV": null}]}, "structure": {"cell": {"a": 13.278, "b": 3.911, "c": 6.214}, "sites": [["Er", "4c", 0.1341, 0.25, 0.0003], ["Cu", "4c", 0.4556, 0.25, 0.1215], ["S", "4c", 0.2956, 0.25, 0.2595], ["S", "4c", 0.4603, 0.25, 0.744]], "relaxed_in": "r²SCAN", "starting_structure": "a measured one from the Crystallography Open Database"}, "ground_state": {"method": "r²SCAN", "program": "our DFT code", "energy_above_hull_meV_per_atom": 0, "magnetic_order_without_4f_moments": "none"}, "notes_on_the_results": {"notes": ["VASP then ran DD-RSH-CAM on three of the defect's structures and on the perfect cell, with the atoms held. Those are the states that were stable in r²SCAN or might become so, with any other spin that lay lowest in PBEsol but that neither of the two could hold, and the hybrid hasn't tested any other charge. The valence-band top is the perfect cell's highest level, moved by r²SCAN's step from its k-point to the true top, and the gap of 3.1 eV is DD-RSH-CAM's by our DFT code. The 4f electrons of Er are held in the core, so any band edge, level or trapping that they would bring is left out. DD-RSH-CAM's share of exact exchange falls from 100% at short range to 14% at long range, which is the inverse of the crystal's electronic permittivity, and is half way between at 0.4 Å. In our tests DD-RSH-CAM gives Cu₂O its measured gap, but makes those of CuCl, CuBr and CuI 0.5 to 0.8 eV too wide.", "A carrier that is widely spread in r²SCAN isn't shown to be localised in the hybrid. In so small a cell its exchange with itself and the size correction then make its level too deep, so that isn't settled.", "As the Fermi level rises through the gap, the defect's charge goes from +1 to 0. (+1/0) isn't settled, and came out 3.00 eV above the valence-band top and 0.06 eV below the conduction-band bottom. No negative state was found to be stable in the gap (though the crossing (0/−1) lies only 0.07 eV inside the conduction band).", "Counting from the valence-band top, the study from r²SCAN's energies, in HSE06's gap of 2.7 eV, has (+1/0) not settled.", "At a charge of +1, it has 3 S at 2.28 Å. At a charge of 0, with one unpaired electron and 44% of the atoms' spin on three Er and one Cu, it has 3 S at 2.28 to 2.42 Å and 2 Cu at 2.63 to 2.67 Å.", "At a charge of 0 the structure wasn't relaxed in the hybrid, and may spread the electron too far in so polar a crystal, so its level may be deeper."], "on_the_method": {"known_error": "This sort of defect wasn't checked systematically, but donors' levels deeper than 0.1 eV were 0.4 eV from measured ones on average, and anion vacancies' 0.2 eV."}}, "run_times": {"this_property": ["Our DFT code, r²SCAN DFPT permittivity and Born charges with their ground state (16 atoms, 48 k-points, 384-point k-mesh for the field's response in a reduced basis): 4.0 min on 16 vCPUs (AMD EPYC).", "Our DFT code, RPA@r²SCAN dielectric matrix at one q-point with its ground state (16 atoms, 4 k-points, 1,346 empty bands, 150 eV screening cutoff): 2.1 min on 16 vCPUs (Intel Xeon).", "Our DFT code, DD-RSH-CAM single point (16 atoms, 30 k-points): 68 s on 16 vCPUs (AMD EPYC).", "Our DFT code, DD-RSH-CAM's screened stand-in single point with band energies (16 atoms, 30 k-points, bands at 4 k-points): 3.6 min on 16 vCPUs (Intel Xeon).", "Our DFT code, r²SCAN single point (16 atoms, 30 k-points): 10 s on 4 vCPUs (AMD EPYC).", "Our DFT code, HSE06 single point with band energies (16 atoms, 30 k-points, bands at 4 k-points): 2.3 min on 16 vCPUs (AMD EPYC).", "Our DFT code, r²SCAN single point with band energies (16 atoms, 64 k-points, bands at 4 k-points): 19 s on 4 vCPUs (AMD EPYC).", "Our DFT code, r²SCAN DFPT Γ-point phonons, permittivity and Born charges with their ground state (16 atoms, 48 k-points, 384-point k-mesh for the field's response in a reduced basis): 8.5 min on 16 vCPUs (AMD EPYC).", "pydefect, finite-size charge corrections, 17 runs: 1 to 2 s each on 4 vCPUs (AMD EPYC), summing to 33 s.", "Its runs, timed or not, include those on the perfect crystal, and the semilocal search for the defect's structures."]}}